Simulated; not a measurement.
{"formula": "C18H18N2S2", "space_group": "Cc", "property": "electric field gradients and quadrupole couplings", "method": {"name": "r²SCAN+rVV10", "program": "dft", "known_error": "In our tests on 74 crystals, 83 quadrupole couplings of various elements lay typically 10% from the measured ones, and within 25% four times in five, though small ones can be far off."}, "notes": ["The gradients are for atoms at rest. Vzz is the tensor's principal value of largest size. A coupling is the size of eQVzz/h, for the isotope's tabulated quadrupole moment Q (Stone, IAEA, INDC(NDS)-0833, 2021). A site's number counts its element's sites in the structure's order.", "Our tests had no ²H, and no ¹⁴N in a molecule. Where water or a CH₃, NH₃ or NH₄ group turns, a measured coupling is an average, and can be far smaller.", "The remaining notes are on the crystal's structure and ground state.", "In a crystal of molecules, the gap in r²SCAN+rVV10 was typically 35 to 45% narrower than by G₀W₀ in our tests."], "caution": "Some of these results are doubtful; see the notes after them.", "values": {"sites": {"C1": {"Vzz_1e21_V_per_m2": 2.66, "asymmetry": 0.14}, "C2": {"Vzz_1e21_V_per_m2": -2.54, "asymmetry": 0.11}, "C3": {"Vzz_1e21_V_per_m2": 2.48, "asymmetry": 0.1}, "C4": {"Vzz_1e21_V_per_m2": 2.19, "asymmetry": 0.3}, "C5": {"Vzz_1e21_V_per_m2": 2.52, "asymmetry": 0.11}, "C6": {"Vzz_1e21_V_per_m2": 3.0, "asymmetry": 0.12}, "C7": {"Vzz_1e21_V_per_m2": 2.92, "asymmetry": 0.17}, "C8": {"Vzz_1e21_V_per_m2": 2.84, "asymmetry": 0.17}, "C9": {"Vzz_1e21_V_per_m2": 3.07, "asymmetry": 0.08}, "C10": {"Vzz_1e21_V_per_m2": 2.56, "asymmetry": 0.59}, "C11": {"Vzz_1e21_V_per_m2": 2.84, "asymmetry": 0.14}, "C12": {"Vzz_1e21_V_per_m2": 2.96, "asymmetry": 0.48}, "C13": {"Vzz_1e21_V_per_m2": 2.51, "asymmetry": 0.46}, "C14": {"Vzz_1e21_V_per_m2": 3.15, "asymmetry": 0.37}, "C15": {"Vzz_1e21_V_per_m2": -0.53, "asymmetry": 0.94}, "C16": {"Vzz_1e21_V_per_m2": 1.03, "asymmetry": 0.46}, "C17": {"Vzz_1e21_V_per_m2": -2.33, "asymmetry": 0.22}, "C18": {"Vzz_1e21_V_per_m2": 1.96, "asymmetry": 0.28}, "H1": {"Vzz_1e21_V_per_m2": 2.9, "asymmetry": 0.07, "isotope": "2H", "quadrupole_coupling_size_MHz": 0.2, "highest_NQR_line_MHz": 0.154}, "H2": {"Vzz_1e21_V_per_m2": 2.9, "asymmetry": 0.07, "isotope": "2H", "quadrupole_coupling_size_MHz": 0.2, "highest_NQR_line_MHz": 0.154}, "H3": {"Vzz_1e21_V_per_m2": 2.91, "asymmetry": 0.07, "isotope": "2H", "quadrupole_coupling_size_MHz": 0.201, "highest_NQR_line_MHz": 0.155}, "H4": {"Vzz_1e21_V_per_m2": 2.87, "asymmetry": 0.07, "isotope": "2H", "quadrupole_coupling_size_MHz": 0.199, "highest_NQR_line_MHz": 0.152}, "H5": {"Vzz_1e21_V_per_m2": 2.89, "asymmetry": 0.06, "isotope": "2H", "quadrupole_coupling_size_MHz": 0.199, "highest_NQR_line_MHz": 0.153}, "H6": {"Vzz_1e21_V_per_m2": 2.83, "asymmetry": 0.08, "isotope": "2H", "quadrupole_coupling_size_MHz": 0.196, "highest_NQR_line_MHz": 0.151}, "H7": {"Vzz_1e21_V_per_m2": 2.85, "asymmetry": 0.06, "isotope": "2H", "quadrupole_coupling_size_MHz": 0.197, "highest_NQR_line_MHz": 0.15}, "H8": {"Vzz_1e21_V_per_m2": 2.75, "asymmetry": 0.04, "isotope": "2H", "quadrupole_coupling_size_MHz": 0.19, "highest_NQR_line_MHz": 0.144}, "H9": {"Vzz_1e21_V_per_m2": 2.81, "asymmetry": 0.06, "isotope": "2H", "quadrupole_coupling_size_MHz": 0.194, "highest_NQR_line_MHz": 0.149}, "H10": {"Vzz_1e21_V_per_m2": 2.69, "asymmetry": 0.04, "isotope": "2H", "quadrupole_coupling_size_MHz": 0.186, "highest_NQR_line_MHz": 0.141}, "H11": {"Vzz_1e21_V_per_m2": 2.99, "asymmetry": 0.2, "isotope": "2H", "quadrupole_coupling_size_MHz": 0.206, "highest_NQR_line_MHz": 0.165}, "H12": {"Vzz_1e21_V_per_m2": 2.66, "asymmetry": 0.07, "isotope": "2H", "quadrupole_coupling_size_MHz": 0.184, "highest_NQR_line_MHz": 0.141}, "H13": {"Vzz_1e21_V_per_m2": 2.7, "asymmetry": 0.07, "isotope": "2H", "quadrupole_coupling_size_MHz": 0.187, "highest_NQR_line_MHz": 0.143}, "H14": {"Vzz_1e21_V_per_m2": 2.7, "asymmetry": 0.03, "isotope": "2H", "quadrupole_coupling_size_MHz": 0.186, "highest_NQR_line_MHz": 0.141}, "H15": {"Vzz_1e21_V_per_m2": 2.68, "asymmetry": 0.03, "isotope": "2H", "quadrupole_coupling_size_MHz": 0.185, "highest_NQR_line_MHz": 0.14}, "H16": {"Vzz_1e21_V_per_m2": 2.91, "asymmetry": 0.1, "isotope": "2H", "quadrupole_coupling_size_MHz": 0.201, "highest_NQR_line_MHz": 0.156}, "H17": {"Vzz_1e21_V_per_m2": 2.86, "asymmetry": 0.07, "isotope": "2H", "quadrupole_coupling_size_MHz": 0.198, "highest_NQR_line_MHz": 0.151}, "H18": {"Vzz_1e21_V_per_m2": 3.49, "asymmetry": 0.16, "isotope": "2H", "quadrupole_coupling_size_MHz": 0.241, "highest_NQR_line_MHz": 0.19}, "N1": {"Vzz_1e21_V_per_m2": -6.73, "asymmetry": 0.37, "Vzz_axis": "at 89° to the line to its nearest atom, an H", "isotope": "14N", "quadrupole_coupling_size_MHz": 3.33, "highest_NQR_line_MHz": 2.8}, "N2": {"Vzz_1e21_V_per_m2": -6.55, "asymmetry": 0.18, "Vzz_axis": "at 90° to the line to its nearest atom, an H", "isotope": "14N", "quadrupole_coupling_size_MHz": 3.24, "highest_NQR_line_MHz": 2.58}, "S1": {"Vzz_1e21_V_per_m2": -22.2, "asymmetry": 0.79, "isotope": "33S", "quadrupole_coupling_size_MHz": 37.3, "highest_NQR_line_MHz": 20.5}, "S2": {"Vzz_1e21_V_per_m2": 19.0, "asymmetry": 0.86, "isotope": "33S", "quadrupole_coupling_size_MHz": 31.9, "highest_NQR_line_MHz": 17.8}}}, "structure": {"cell": {"a": 34.282, "b": 5.356, "c": 8.784, "beta": 102.61}, "sites": [["C", "4a", 0, 0.0199, 0], ["C", "4a", 0.0078, 0.3824, 0.1716], ["C", "4a", 0.0402, 0.0424, 0.9973], ["C", "4a", 0.0482, 0.4044, 0.1696], ["C", "4a", 0.064, 0.232, 0.0814], ["C", "4a", 0.1365, 0.2868, 0.4994], ["C", "4a", 0.1453, 0.0829, 0.4146], ["C", "4a", 0.167, 0.4447, 0.5741], ["C", "4a", 0.1847, 0.036, 0.4061], ["C", "4a", 0.2065, 0.4018, 0.5637], ["C", "4a", 0.2151, 0.194, 0.4807], ["C", "4a", 0.2388, 0.4217, 0.1402], ["C", "4a", 0.3132, 0.3874, 0.3531], ["C", "4a", 0.3696, 0.322, 0.5764], ["C", "4a", 0.4079, 0.42, 0.5369], ["C", "4a", 0.4437, 0.2706, 0.6113], ["C", "4a", 0.4458, 0.068, 0.7093], ["C", "4a", 0.4832, 0.3071, 0.587], ["H", "4a", 0.0532, 0.0875, 0.428], ["H", "4a", 0.0665, 0.4493, 0.7345], ["H", "4a", 0.0953, 0.2417, 0.0779], ["H", "4a", 0.106, 0.3237, 0.5077], ["H", "4a", 0.1216, 0.0394, 0.8551], ["H", "4a", 0.1604, 0.3965, 0.1411], ["H", "4a", 0.1917, 0.1238, 0.8409], ["H", "4a", 0.2269, 0.2687, 0.1977], ["H", "4a", 0.2459, 0.1552, 0.4754], ["H", "4a", 0.2549, 0.3451, 0.0566], ["H", "4a", 0.3253, 0.3979, 0.0499], ["H", "4a", 0.3659, 0.1242, 0.5469], ["H", "4a", 0.3704, 0.3429, 0.7008], ["H", "4a", 0.4044, 0.415, 0.4096], ["H", "4a", 0.4119, 0.3824, 0.0699], ["H", "4a", 0.4228, -0.0188, 0.7581], ["H", "4a", 0.482, 0.3724, 0.9352], ["H", "4a", 0.4935, 0.1715, 0.3154], ["N", "4a", 0.3344, 0.4531, 0.4931], ["N", "4a", 0.4843, 0.0228, 0.2457], ["S", "4a", 0.274, 0.4006, 0.7843], ["S", "4a", 0.3233, 0.1387, 0.2531]], "relaxed_in": "r²SCAN+rVV10", "starting_structure": "a measured one from the Crystallography Open Database"}, "ground_state": {"method": "r²SCAN+rVV10", "program": "dft", "energy_above_hull_meV_per_atom": 157, "magnetic_order": "none"}, "notes_on_the_results": {"notes": ["By Löwdin's projections, N1's p orbital along the axis of Vzz holds 1.55 electrons, and the two across it 1.23 each on average; N2's p orbital along the axis of Vzz holds 1.56 electrons, and the two across it 1.23 each on average. These counts move charge from anions to cations, so they compare only between sites with like neighbours, and to about 0.03 electron. In our tests such counts followed large changes of a gradient, but not always those of about 10%.", "Where the asymmetry is near 1, Vzz's sign and axis say little."]}, "run_times": {"this_property": ["r²SCAN+rVV10 single point with electric field gradients (80 atoms, 60 k-points): 31 s on 16 vCPUs (AMD EPYC).", "r²SCAN+rVV10 single point (80 atoms, 60 k-points): 50 s on 16 vCPUs (AMD EPYC).", "Together these used 22 vCPU-minutes."]}}